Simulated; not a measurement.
{"fragment": "CH3CH2CH2C", "formula": "C4H7", "face": "RuAl(100)", "about": "Part of a network of reactions for the thermal atomic layer deposition of RuAl on itself. The slab was cut from the crystal at rev-vdW-DF2's lattice (a = 2.993 Å), and is 8.8 Å thick, with its lowest 57% of atoms held and Al outermost. In rev-vdW-DF2 it had the lowest surface energy of 8 endings of 5 low-index faces that aren't polar, each in its smallest cell, at chemical potentials midway between those of the film's equilibria with its two neighbouring solids. In rev-vdW-DF2's tests of this slab with Cl, CO and an adatom, a finer k-mesh than the energies' moved an energy of adsorption by up to 0.02 eV (0.9%), a wider cell (where the site was the same) by 0.02 eV (0.9%), and more held layers by 0.02 eV (1.2%), where the percentages are of those energies' mean size.", "method": "Plane-wave PAW DFT. rev-vdW-DF2 made the structures and vibrations, from starts that learned potentials proposed, and r²SCAN+rVV10, optB88-vdW and RPBE are single points on those structures. optB88-vdW is close kin to rev-vdW-DF2, so their agreement shows little, and RPBE has no dispersion, so it binds large fragments too weakly. A star marks what is adsorbed. Each fragment is alone in its cell on a clean face, where a film that grows is crowded and rough. Energies are electronic, with no zero-point energy unless they say so. The slab is Al48Ru36, with its lowest 48 atoms held, in a cell of 1.07 nm² by 27.5 Å, with a dipole correction. Its k-mesh is 2×2 shifted for structures and 3×3 for energies, which are extrapolated from a Gaussian smearing of 0.2 eV. Each energy had a search for lower electronic states. rev-vdW-DF2's also tested for a magnet, and the other methods have spin only where it found one. Free molecules and solids were relaxed in rev-vdW-DF2 too, in cells and meshes of their own, and each method has one cutoff for them and the slab. Atoms count as bonded within 1.22 times the sum of their covalent radii plus 0.1 Å, and hollows of different stacking aren't told apart. Wavenumbers are with the slab held still, so by the reduced mass the stretch of a bond to one of its atoms is too low, by up to about half where that atom is much the lighter.", "search": "The learned potential PET-MAD relaxed 112 starts, which were made by docking it at random sites. It then tried 64 changes to the lowest. Another learned potential relaxed 144 more starts. DFT relaxed 5 of the proposed structures.", "known_errors": ["Against 9 binding energies of H, O and small molecules on Ru, Rh and Ir, derived from measurements, the mean absolute error was 0.33 eV (29% of the mean size) in rev-vdW-DF2, 0.49 (43%) in r²SCAN+rVV10, 0.33 (29%) in optB88-vdW and 0.29 (25%) in RPBE. In rev-vdW-DF2, all of them were too strong. RPBE's error is mostly that of NH₃ and two alkanes, which it binds too weakly or not at all. In rev-vdW-DF2, 7 differences between them of over 0.2 eV (0.61 on average) were 25% off, and 100% had the right sign. So rev-vdW-DF2 missed our pass mark (0.2 eV and 25%, with differences under 50% off and 85% right in sign). Trends between faces are barely tested. No measured case had a halogen, a precursor or a large ligand, or was on Mo or a compound.", "A random 75 early fragments were searched again, about three times as hard and from another seed. In rev-vdW-DF2 that found a state over 0.1 eV lower (3% of a mean formation energy) in 6 of them, by at most 0.8 eV. The larger ones among them had had about 50 to 65 starts on PET-MAD, where later ones have 112."], "first_starts_that_became_something_else_on_PET-MAD": {"CH3CH2CHCH*": 2}, "formation_energy_eV": {"reaction": "4 CH4(g) → CH3CH2CH2C* + 4.5 H2(g)", "rev-vdW-DF2": 3.8, "r²SCAN+rVV10": 4.34, "optB88-vdW": 3.74, "RPBE": 4.9, "range": "1.16 eV, 28% of their mean size (0.60 eV without RPBE)", "signs": "agree"}, "in_rev-vdW-DF2": {"bonded": "C to 2 Al and 1 Ru", "bonds_to_the_slab_Å": {"C1–Al(s)": [1.96, 1.96], "C1–Ru(s)": [2.45]}, "own_bonds_Å": {"C1–C2": 1.5, "C2–C5": 1.54, "C5–C8": 1.53}, "bader_charge_e": -1.76, "bader_charges_e": {"C1": -1.57, "C2": 0.02, "C5": 0.06, "C8": 0.03}, "work_function_eV": {"clean": 3.36, "with_it": 3.5}, "d_band_centre_of_the_bonded_atoms_when_clean_eV": -1.24, "largest_move_of_a_slab_atom_Å": 0.17, "wavenumbers_cm-1": "45 54 90 135 188 258 291 369 490 520 757 852 871 991 1037 1055 1088 1214 1241 1279 1318 1352 1359 1422 1439 1448 2539 2553 2918 2930 2953 2993 3008", "poses_and_their_eV_above_it_on_the_structures_mesh": [["C to 2 Al and 1 Ru", 0.0], ["C to 2 Al and 1 Ru", 0.02], ["C to 2 Al and 2 Ru; C to 1 Al", 0.25]], "structure_Å": "C1 0.00 0.00 1.09; C2 0.83 -0.56 2.21; H3 0.95 -1.69 2.17; H4 1.91 -0.22 2.19; C5 0.30 -0.24 3.62; H6 -0.72 -0.66 3.70; H7 0.92 -0.76 4.36; C8 0.27 1.26 3.92; H9 -0.42 1.78 3.25; H10 -0.05 1.44 4.96; H11 1.27 1.70 3.80; Ru(s) 0.48 -0.32 -1.29; Al(s) -1.58 -0.70 0.17; Al(s) 0.03 1.73 0.16"}, "run_times": ["a search for a fragment's poses with the learned potential PET-MAD (95 atoms): 491 s on 16 vCPUs (AMD EPYC).", "relaxations with a learned potential, and not DFT (95 atoms): 13 s on one shared H100.", "rev-vdW-DF2 relaxation of a slab, 6 runs (84 to 95 atoms): 28 to 327 s each on 16 vCPUs (AMD EPYC, Intel Xeon).", "rev-vdW-DF2 single point on a slab, with a search for lower electronic states, 3 runs (84 to 95 atoms): 16 to 332 s each on 16 vCPUs (AMD EPYC).", "r²SCAN+rVV10 single point on a slab, with a search for lower electronic states, 2 runs (84 to 95 atoms): 105 to 220 s each on 16 vCPUs (AMD EPYC).", "optB88-vdW single point on a slab, with a search for lower electronic states, 2 runs (84 to 95 atoms): 30 to 61 s each on 16 vCPUs (AMD EPYC).", "RPBE single point on a slab, with a search for lower electronic states, 2 runs (84 to 95 atoms): 25 to 42 s each on 16 vCPUs (AMD EPYC).", "rev-vdW-DF2 force constants of an adsorbate by finite differences in the DFT code, 2 runs (95 atoms): 571 to 659 s each on 16 vCPUs (AMD EPYC)."]}